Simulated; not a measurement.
{"formula": "Rb2CdNp2Se6", "space_group": "C2/m", "property": "band gap", "method": {"name": "HSE06, without phonons or spin–orbit coupling", "program": "dft", "known_error": "We have no test on such magnets, and in our tests on four magnetic dioxides of actinides HSE06 missed the measured gap by 0.3 eV on average."}, "notes": ["Whether the gap is direct is judged in the zone of the magnetic cell, which is twice as large as the crystal's primitive cell and folds its bands.", "Spin–orbit coupling, which is left out, splits a partly filled f shell, and may change this gap markedly.", "The remaining notes are on the crystal's structure and ground state.", "A partly filled 5f shell has several states in r²SCAN, and a calculation can end in one that is up to 0.1 eV per atom above the lowest, with another gap and another ranking of the magnetic orders.", "The ground state's moments on neptunium are the spins alone, without the orbital moments that spin–orbit coupling brings. The real moments on neptunium, and their order, may be quite different, or they may vanish.", "r²SCAN puts the filled 5f levels of neptunium too high and the empty ones too low, so the real gap may be much wider than r²SCAN's.", "r²SCAN+rVV10 can choose the wrong magnetic order, or give one to a crystal that really has none."], "caution": "Some of these results are doubtful; see the notes after them.", "structure": {"cell": {"a": 7.19, "b": 12.37, "c": 8.349, "beta": 105.65}, "sites": [["Rb", "4g", 0, 0.162, 0], ["Cd", "2c", 0, 0, 0.5], ["Np", "4h", 0, 0.3333, 0.5], ["Se", "4i", 0.2721, 0, 0.3092], ["Se", "8j", 0.2337, 0.1711, 0.6945]], "relaxed_in": "r²SCAN+rVV10", "starting_structure": "a calculated one from the Alexandria database"}, "values": {"band_gap_eV": 2.02, "gap_type": "indirect", "least_direct_gap_eV": 2.08, "band_gap_with_spin_orbit_eV": null}, "ground_state": {"method": "r²SCAN+rVV10", "program": "dft", "energy_above_hull_meV_per_atom": 51, "band_gap_eV": 0.91, "band_gap_with_spin_orbit_eV": 0.86, "magnetic_order": "antiferromagnetic"}, "notes_on_the_results": {"notes": ["HSE06's state is the lower of two that were found with the d or f orbitals filled differently, by 9 meV per atom.", "HSE06 with spin–orbit coupling isn't set up here for magnets. The change that the coupling makes in r²SCAN+rVV10 would leave a gap of 1.97 eV, but what it does to this partly filled shell there needn't hold in HSE06."]}, "run_times": {"this_property": ["HSE06 single point with band energies, 2 runs (22 atoms, 12 k-points, bands at 6 k-points, spin-polarised): 12 to 23 min each on 32 vCPUs (Intel Xeon).", "PBEsol+U single point, 2 runs (22 atoms, 4 k-points, spin-polarised): 30 s to 1.8 min each on 4 vCPUs (Intel Xeon).", "PBEsol+U search for the lowest filling of the orbitals (22 atoms, 4 k-points, spin-polarised, light settings): 17 min on 4 vCPUs (Intel Xeon).", "Together these used 20 vCPU-hours."]}}